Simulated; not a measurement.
{"formula": "CuAlCOCl4", "space_group": "P-1", "property": "Seebeck coefficient against doping and temperature", "of": {"carriers": "electrons"}, "method": {"name": "Boltzmann equation at a constant relaxation time, on r²SCAN's bands with spin–orbit coupling and without rVV10", "program": "The DFT code and BoltzTraP2 26.3.1", "known_error": "In our only tests with gaps over 1 eV in r²SCAN, on three oxides and TiCoSb, whose gaps reach 2.2 eV, it fell short of all 14 measured coefficients, typically by a third."}, "notes": ["BoltzTraP2 interpolated the bands from 61 k-points that symmetry leaves distinct, and misses further points near the edges by about 2 meV.", "Each mass is that of one parabolic band with as many electrons and the same conductivity or Seebeck coefficient.", "The values without an axis are for grains of all orientations side by side. In so low a symmetry the axes are the conductivity's principal ones, which are found anew at each doping and temperature.", "While one sign of carrier conducts, the coefficient depends on how the relaxation time changes with energy, and not on its length. The second set of values has scattering in proportion to the density of states, which in doped crystals missed measurements by more, nearly always falling short, and sometimes had the wrong sign.", "Doping only moves the Fermi level in the static crystal's bands, which is crude at 10²¹ per cm³. Phonon drag and polarons are left out, and whether the crystal can be so doped or so heated isn't calculated.", "The remaining notes are on the crystal's structure and ground state.", "r²SCAN binds monovalent Cu in halides too weakly against divalent Cu and the metal, by 0.3 to 0.5 eV for each Cu atom in our tests against measurement. So it makes the real CuCl, CuBr and CuI unstable, and halides with less Cu too stable.", "r²SCAN+rVV10 puts Cu's and Ag's filled d levels too high, so such a compound's gap is typically 1 to 2 eV too narrow, and can close."], "caution": "Some of these results are doubtful; see the notes after them.", "structure": {"cell": {"a": 6.889, "b": 6.664, "c": 8.443, "alpha": 69.93, "beta": 84.7, "gamma": 86.1}, "sites": [["Cu", "2i", 0.2421, 0.0266, 0.2256], ["Al", "2i", 0.2497, 0.214, 0.7612], ["C", "2i", 0.2639, 0.294, 0.2265], ["O", "2i", 0.2859, 0.4562, 0.2359], ["Cl", "2i", 0.0195, 0.1814, 0.6139], ["Cl", "2i", 0.211, 0.4964, 0.8212], ["Cl", "2i", 0.2569, 0.9266, 0.9846], ["Cl", "2i", 0.4824, 0.7912, 0.3926]], "relaxed_in": "r²SCAN+rVV10", "starting_structure": "a calculated one from the Materials Cloud three-dimensional crystals database, as copied in the data set Massive Atomic Diversity"}, "values": {"net_doping_per_cm3": [1e+18, 1e+19, 1e+20, 1e+21], "seebeck_coefficient_microvolt_per_K": {"300 K": [-780, -581, -383, -184], "600 K": [-829, -630, -432, -233], "900 K": [-849, -650, -452, -252]}, "seebeck_coefficient_with_scattering_by_density_of_states_microvolt_per_K": {"300 K": [-759, -560, -362, -169], "600 K": [-826, -628, -429, -232], "900 K": [-850, -651, -453, -253]}, "seebeck_coefficient_by_axis_microvolt_per_K": {"best conducting": {"300 K": [-782, -584, -385, -187], "600 K": [-836, -638, -439, -240], "900 K": [-856, -658, -460, -260]}, "second": {"300 K": [-766, -568, -369, -167], "600 K": [-817, -619, -421, -227], "900 K": [-853, -654, -456, -257]}, "third": {"300 K": [-794, -596, -398, -200], "600 K": [-830, -631, -432, -225], "900 K": [-829, -631, -432, -229]}}, "conductivity_over_relaxation_time_1e18_per_ohm_m_s": {"300 K": [0.0013, 0.013, 0.13, 1.1], "600 K": [0.00073, 0.0073, 0.073, 0.68], "900 K": [0.00053, 0.0053, 0.053, 0.5]}, "conductivity_over_relaxation_time_by_axis_1e18_per_ohm_m_s": {"best conducting": {"300 K": [0.0017, 0.017, 0.16, 1.5], "600 K": [0.001, 0.01, 0.099, 0.93], "900 K": [0.00075, 0.0075, 0.074, 0.71]}, "second": {"300 K": [0.0013, 0.013, 0.13, 1.1], "600 K": [0.00065, 0.0065, 0.064, 0.59], "900 K": [0.00046, 0.0046, 0.046, 0.44]}, "third": {"300 K": [0.00088, 0.0088, 0.087, 0.79], "600 K": [0.00056, 0.0056, 0.055, 0.51], "900 K": [0.00038, 0.0038, 0.038, 0.35]}}, "fermi_level_above_the_conduction_band_bottom_eV": {"300 K": [-0.19, -0.13, -0.07, -0.01], "600 K": [-0.43, -0.31, -0.19, -0.07], "900 K": [-0.68, -0.5, -0.32, -0.14]}, "conductivity_mass_in_electron_masses": {"300 K": [22, 22, 22, 25], "600 K": [38, 38, 39, 41], "900 K": [53, 53, 53, 56]}, "seebeck_mass_in_electron_masses": {"300 K": [9.2, 9.2, 9.1, 8.3], "600 K": [6.7, 6.7, 6.7, 6.3], "900 K": [5.2, 5.2, 5.2, 4.9]}, "highest_power_factor_over_relaxation_time_1e10_W_per_m_K2_s": {"300 K": 3.8, "600 K": 3.7, "900 K": 3.2}, "doping_at_that_power_factor_per_cm3": {"300 K": 9e+20, "600 K": 1e+21, "900 K": 1e+21}, "seebeck_coefficient_at_that_power_factor_microvolt_per_K": {"300 K": -194, "600 K": -233, "900 K": -252}, "gap_of_these_bands_eV": 4.03}, "ground_state": {"method": "r²SCAN+rVV10", "program": "dft", "energy_above_hull_meV_per_atom": 134, "magnetic_order": "none"}, "notes_on_the_results": {"notes": ["The electrons are so heavy that they may hop rather than move in bands, which the calculation assumes.", "The bands have a gap of 4.03 eV, against a gap of 4.04 eV without spin–orbit coupling.", "Within 0.3 eV of their bottom, the conduction bands have minima at the zone-boundary point k = (0, 0, 0.5) (one valley), at the zone-boundary point k = (0, 0.5, 0) (one valley, 0.04 eV higher), at a point near k = (−0.03, 0.27, 0.52) (2 valleys, 0.11 eV higher) and at a point near k = (0, 0.37, 0.27) (2 valleys, 0.15 eV higher). Here k is in the reciprocal axes of the conventional cell. Valleys with a barrier of under 15 meV between them count as one.", "The highest power factor is sought among the dopings of 10¹⁷ to 10²¹ per cm³ that give the coefficient the carriers' own sign, and leave the Fermi level within 0.5 eV of the gap. At 600 and 900 K it is still rising at one of those limits.", "The remaining notes are on the crystal's structure and ground state.", "The crystal's relaxation moved far from the starting structure."]}, "run_times": {"this_property": ["r²SCAN single point (16 atoms, 32 k-points): 16 s on 4 vCPUs (AMD EPYC).", "r²SCAN single point (16 atoms, 120 k-points): 11 s on 16 vCPUs (AMD EPYC).", "r²SCAN single point with band energies, 2 runs (16 atoms, 32 k-points): 11 s (bands at 106 k-points) and 11 s (bands at 53 k-points) on 16 vCPUs (AMD EPYC).", "r²SCAN single point with band energies (16 atoms, 32 k-points, bands at 15 k-points): 16 s on 4 vCPUs (AMD EPYC).", "r²SCAN+SOC single point with band energies, 2 runs (16 atoms, 32 k-points): 38 s (bands at 40 k-points) and 43 s (bands at 61 k-points) on 16 vCPUs (Intel Xeon).", "BoltzTraP2, band interpolation and Boltzmann transport (16 atoms, 15 bands, 61 irreducible k-points): 4 s on 4 vCPUs (Intel Xeon).", "BoltzTraP2, band interpolation and search for valleys (16 atoms, 15 bands, 61 irreducible k-points): 2 s on 4 vCPUs (Intel Xeon).", "Together these used 33 vCPU-minutes."]}}